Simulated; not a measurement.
{"formula": "HoWC2", "space_group": "Pnma", "property": "electric field gradients and quadrupole couplings", "method": {"name": "r²SCAN", "program": "our DFT code", "known_error": "In our tests on 74 crystals, 83 quadrupole couplings of various elements lay typically 10% from the measured ones, and within 25% four times in five, though small ones can be far off."}, "notes": ["The gradients are for atoms at rest. Vzz is the tensor's principal value of largest size. A site's number counts its element's sites in the structure's order.", "Spin–orbit coupling is left out, which can move the gradients at and beside W. In our tests it moved some heavy elements' by next to nothing, and Bi's in Bi₂Se₃ by over half.", "We haven't compared a gradient at W with measurement, so the known error doesn't cover it.", "In our tests on five metals of lanthanides with 4f in the core, each relaxed in both codes, our DFT code's and VASP's gradients at atoms other than the lanthanide and Pt differed by up to a quarter, and small ones and their asymmetries by more.", "The remaining notes are on the crystal's structure and ground state.", "Ho is calculated as trivalent, with its 4f electrons held in the core, so their moment and levels are left out. Its PAW file is pslibrary's, regenerated with an added f projector that was set by agreement with VASP.", "The ground state's values with spin–orbit coupling are our DFT code's without it, plus the changes that VASP finds in r²SCAN, since our DFT code can't add it with our PAW files that hold 4f electrons in the core."], "caution": "Some of these results are doubtful; see the notes after them.", "structure": {"cell": {"a": 5.698, "b": 3.353, "c": 10.743}, "sites": [["Ho", "4c", 0.0866, 0.25, 0.1372], ["W", "4c", 0.402, 0.25, 0.889], ["C", "4c", 0.1589, 0.25, 0.7529], ["C", "4c", 0.2239, 0.25, 0.4838]], "relaxed_in": "r²SCAN", "starting_structure": "a calculated one from the Materials Project"}, "values": {"sites": {"Ho": {"Vzz_1e21_V_per_m2": null}, "W": {"Vzz_1e21_V_per_m2": 19.9, "asymmetry": 0.47}, "C1": {"Vzz_1e21_V_per_m2": -1.97, "asymmetry": 0.0, "Vzz_axis": "towards a neighbouring W"}, "C2": {"Vzz_1e21_V_per_m2": 1.03, "asymmetry": 0.53, "Vzz_axis": "at 67° to its shortest bond (to W)"}}}, "ground_state": {"method": "r²SCAN", "program": "our DFT code", "energy_above_hull_meV_per_atom": 0, "magnetic_order_without_4f_moments": "none"}, "notes_on_the_results": {"notes": ["In 10²¹ V/m², Vzz comes out as −2.84 (asymmetry 0.29) at Ho. That isn't given as a value, since the 4f electrons are frozen as a round shell, which leaves out their own gradient.", "By Löwdin's projections, C1's p orbital along the axis of Vzz holds 1.19 electrons, and the two across it 1.08 each on average; C2's p orbital along the axis of Vzz holds 1.08 electrons, and the two across it 1.16 each on average. These counts move charge from anions to cations, so they compare only between sites with like neighbours, and to about 0.03 electron. In our tests an imbalance of under 0.2 electron followed the gradient poorly.", "At W, a coarser mesh of k-points may change the gradient by up to a quarter, or by 0.04 × 10²¹ V/m² where it is small."]}, "run_times": {"this_property": ["Our DFT code, r²SCAN single point with electric field gradients, 2 runs (16 atoms): 9 s (448 k-points) and 17 s (896 k-points) on 16 vCPUs (AMD EPYC).", "Our DFT code, r²SCAN single point (16 atoms, 448 k-points): 16 s on 16 vCPUs (AMD EPYC).", "Together these used 11 vCPU-minutes."]}}